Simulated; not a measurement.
{"formula": "CaYRhAg", "space_group": "P4mm", "property": "relaxed structure and formation energy", "method": {"name": "r²SCAN", "program": "dft", "known_error": "On alloys and other crystals with few anions or none in our tests, it missed measured formation enthalpies by 0.05 eV per atom and volumes by 1.5% on average. Its competing phases and elements may have used any of our builds. Put on one zero, their energies agreed within 0.13 meV per atom in nine of ten, but about one magnetic run in fifty ended in another state."}, "notes": ["A learned potential took the relaxation's first steps, and DFT finished it. No distortion of lower symmetry was looked for, except any that an order of spins or orbitals brings, so the crystal may be unstable against one.", "The hull is built from a list of measured and predicted phases of these elements, in the same method. Most of those were relaxed by a learned potential and then loosely by DFT, which in a few left the potential's cell as it was.", "In our tests the cohesive energies of 22 transition metals missed by 0.4 eV per atom on average, and a compound carries its elements' errors in proportion.", "The states at the Fermi level are averaged over about 0.1 eV.", "The formation energy is relative to fcc Ca, hcp Y (ferromagnetic in r²SCAN, unlike the real metal; the moments lower that metal by about 40 meV per Y atom), fcc Rh and fcc Ag.", "Our list of phases has no other structure of this formula, so none was compared."], "structure": {"cell": {"a": 3.482, "c": 7.322}, "sites": [["Ca", "1a", 0, 0, 0], ["Y", "1a", 0, 0, 0.457], ["Rh", "1b", 0.5, 0.5, 0.2554], ["Ag", "1b", 0.5, 0.5, 0.7206]], "relaxed_in": "r²SCAN", "before_relaxation": {"source": "a calculated one from the Alexandria database", "space_group": "P4mm", "cell": {"a": 3.499, "c": 7.422}, "sites": [["Ca", "1a", 0, 0, 0], ["Y", "1a", 0, 0, 0.4516], ["Rh", "1b", 0.5, 0.5, 0.2516], ["Ag", "1b", 0.5, 0.5, 0.7179]]}}, "values": {"formation_energy_eV_per_atom": -0.496, "energy_above_hull_meV_per_atom": 94, "cohesive_energy_eV_per_atom": 4.12, "band_gap_eV": 0.0, "states_at_fermi_level_per_eV_per_atom": 0.62, "unenhanced_sommerfeld_coefficient_mJ_per_K2_per_mol_of_atoms": 1.47, "density_g_per_cm3": 6.36, "volume_Å3_per_atom": 22.19, "magnetic_order": "none", "dimensions_of_bonding": 3, "is_polar": true, "nearest_neighbours_Å": {"Y–Rh": 2.87, "Ca–Rh": 3.09, "Y–Ag": 3.13}, "neighbours": {"Ca": "4 Rh at 3.09 Å, 4 Ag at 3.20 Å, 1 Y at 3.35 Å and 4 Ca at 3.48 Å", "Y": "4 Rh at 2.87 Å, 4 Ag at 3.13 Å, 1 Ca at 3.35 Å and 4 Y at 3.48 Å", "Rh": "4 Y at 2.87 Å, 4 Ca at 3.09 Å and 1 Ag at 3.41 Å", "Ag": "4 Y at 3.13 Å, 4 Ca at 3.20 Å, 1 Rh at 3.41 Å and 4 Ag at 3.48 Å"}, "shortest_distances_of_other_pairs_Å": {"Rh–Rh": 3.48}, "lowest_mixture_of_other_formulas": [{"formula": "CaAg", "space_group": "Cmcm", "share_of_atoms": 0.5, "formation_energy_eV_per_atom": -0.306, "structure_is_from": "the Materials Project"}, {"formula": "YRh", "space_group": "Pm-3m", "share_of_atoms": 0.5, "formation_energy_eV_per_atom": -0.874, "structure_is_from": "the Materials Project"}], "energy_above_that_mixture_meV_per_atom": 94}, "notes_on_the_results": {"notes": ["No lower state came from starting with parallel or opposed spins."]}, "run_times": {"relaxation_and_ground_state": ["The learned potential PET-MAD, first guess at the structure, which DFT may not use (4 atoms): 15 s on 4 vCPUs (AMD EPYC).", "r²SCAN single point, 16 runs: from 11 s (4 atoms, 384 k-points, light settings) to 58 s (8 atoms, 192 k-points, spin-polarised, light settings) on 4 vCPUs (Intel Xeon), summing to 7.6 min.", "r²SCAN relaxation (4 atoms, 432 k-points, 3 steps): 16 s on 4 vCPUs (Intel Xeon).", "r²SCAN relaxation (4 atoms, 2,352 k-points, 6 steps): 33 s on 16 vCPUs (Intel Xeon).", "r²SCAN single point with band energies (4 atoms, 486 k-points, bands at 242 k-points): 23 s on 4 vCPUs (Intel Xeon).", "Together these used 43 vCPU-minutes."]}}